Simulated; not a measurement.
{"formula": "La2Ag3ZnSn4", "space_group": "P-4m2", "property": "orbital make-up of the electronic states", "method": {"name": "r²SCAN, with Löwdin's projections of the states", "program": "our DFT code", "known_error": "In our tests on 61 crystals, our DFT code and VASP agreed within 0.05 eV on a centre and 1 point on a share nine times in ten, but another choice of orbitals often changes a share by 10 to 60% of itself, and typically moves a centre by 0.1 eV, or by 0.3 for an early metal's d and 0.7 for a metal's p."}, "notes": ["Our DFT code projects the states on free atoms' orbitals, made orthogonal by Löwdin's method, and our own script averages over energy, so counts and shares are approximate.", "A shell's centre is the mean energy of the middle 80% of its filled states, over all its element's atoms, and its marks are the means around their 10% and 90% points. Its count includes its share of the bonds, so a formally empty shell has one too.", "In our tests against measurement (in arXiv:1505.05245 and arXiv:2007.11150), r²SCAN put the d states of Zn and Cd 1.6 to 3.2 eV too high.", "Energies are from the Fermi level, and states are counted down to −12 eV, or −17 for La 5d, Zn 3d, Sn 5s and Sn 5p. A shell may have gaps between its marks, so its centre is a mean and needn't be a level. Weight in a distant band can pull a mark far out, and the centre too.", "Densities of states are of both spins, and are converged to about 5%, except beside narrow peaks and in dips. Those at the Fermi level are averaged over about 0.1 eV, so beside a steep edge they take in its tail.", "The rest of the states lies in shells that aren't named, such as most elements' outer s, or in no orbital, as between the atoms. Most metals' empty p shells aren't projected on, so their neighbours' counts and shares take in part of that weight.", "The d shell of La is wide enough to take in part of the neighbours' states, so its weight in the filled states and at the Fermi level can be too high.", "The f shell of La is empty in the free atom, so its count is mixed in from other states, and its weight in the filled states and at the Fermi level depends much on the projection.", "These states are calculated without spin–orbit coupling, which would split Sn 5p."], "structure": {"cell": {"a": 4.556, "c": 11.731}, "sites": [["La", "2g", 0, 0.5, 0.2405], ["Ag", "1a", 0, 0, 0], ["Ag", "2g", 0, 0.5, 0.6414], ["Zn", "1b", 0.5, 0.5, 0], ["Sn", "1c", 0.5, 0.5, 0.5], ["Sn", "1d", 0, 0, 0.5], ["Sn", "2g", 0, 0.5, 0.8674]], "relaxed_in": "r²SCAN", "starting_structure": "a calculated one from the Alexandria database"}, "values": {"filled_shells": {"La 5d": {"electrons_per_atom": 2.1, "centre_eV": -2.22, "lower_mark_eV": -6.8, "upper_mark_eV": -0.4}, "La 4f": {"electrons_per_atom": 0.2, "centre_eV": -1.38, "lower_mark_eV": -4.8, "upper_mark_eV": -0.2}, "Ag 4d": {"electrons_per_atom": 9.8, "centre_eV": -5.47, "lower_mark_eV": -6.2, "upper_mark_eV": -4.4}, "Zn 3d": {"electrons_per_atom": 10.0, "centre_eV": -7.65, "lower_mark_eV": -8.0, "upper_mark_eV": -7.4}, "Sn 5s": {"electrons_per_atom": 1.5, "centre_eV": -7.62, "lower_mark_eV": -9.6, "upper_mark_eV": -2.8}, "Sn 5p": {"electrons_per_atom": 3.1, "centre_eV": -2.85, "lower_mark_eV": -6.4, "upper_mark_eV": -0.7}}, "states_at_the_fermi_level_per_eV_per_atom": 0.28, "mean_states_per_eV_per_atom_in_ranges_from_the_fermi_level": {"−1.5 to 0 eV": 0.44, "−0.3 to 0 eV": 0.34, "0 to 0.3 eV": 0.26, "0 to 1.5 eV": 0.69}, "shares_at_the_fermi_level_percent": {"Sn 5p": 40, "La 5d": 34, "La 4f": 6, "Sn 5s": 6, "Ag 4d": 6, "the rest": 8}, "states_at_the_fermi_level_per_eV_per_atom_of_its_element": {"La 5d": 0.49, "La 4f": 0.084, "Ag 4d": 0.055, "Zn 3d": 0.007, "Sn 5s": 0.042, "Sn 5p": 0.28}}, "ground_state": {"method": "r²SCAN", "program": "our DFT code", "energy_above_hull_meV_per_atom": 25, "magnetic_order": "none"}, "notes_on_the_results": {"notes": ["Within 1.5 eV of the Fermi level the density of states, per eV and atom and averaged over about 0.1 eV, is highest (4.49) at the upper end of that range. Within 1.5 eV of the Fermi level it is lowest (0.10) at +0.40 eV."]}, "run_times": {"this_property": ["Our DFT code, r²SCAN single point with density of states (10 atoms, 192 k-points, 1,350-point k-mesh for the density of states): 45 s on 16 vCPUs (AMD EPYC)."]}}